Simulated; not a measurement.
{"fragment": "Mo(CH3NCH2)", "formula": "MoC2H5N", "face": "hexagonal MoSi₂(10-11)", "about": "Part of a network of reactions for the thermal atomic layer deposition of MoSi2 on itself. The slab was cut from the crystal at rev-vdW-DF2's lattice (a = 4.612, c = 6.600 Å), and is 6.8 Å thick, with its lowest 45% of atoms held and Si outermost. In rev-vdW-DF2 it had the lowest surface energy, by only 0.7%, of 24 endings of 6 low-index faces that aren't polar, each in its smallest cell, at chemical potentials midway between those of the film's equilibria with its two neighbouring solids. In rev-vdW-DF2's tests of this slab with Cl, CO and an adatom, a finer k-mesh than the energies' moved an energy of adsorption by up to 0.02 eV (1.5%), a wider cell (where the site was the same) by 0.02 eV (1.3%), and more held layers by 0.03 eV (2.0%), where the percentages are of those energies' mean size. The solid MoSi2 of a cycle's reactions is the usual form, against which this one's static energy is +0.028 eV an atom in rev-vdW-DF2. The film is taken to be this form of the crystal, though it may grow in another, or be amorphous.", "method": "Plane-wave PAW DFT. rev-vdW-DF2 made the structures and vibrations, from starts that learned potentials proposed, and r²SCAN+rVV10, optB88-vdW and RPBE are single points on those structures. optB88-vdW is close kin to rev-vdW-DF2, so their agreement shows little, and RPBE has no dispersion, so it binds large fragments too weakly. A star marks what is adsorbed. Each fragment is alone in its cell on a clean face, where a film that grows is crowded and rough. Energies are electronic, with no zero-point energy unless they say so. The slab is Mo18Si42, with its lowest 27 atoms held, in a cell of 1.07 nm² by 25 Å, with a dipole correction. Its k-mesh is 2×2 shifted for structures and 3×3 for energies, which are extrapolated from a Gaussian smearing of 0.2 eV. Each energy had a search for lower electronic states. rev-vdW-DF2's also tested for a magnet, and the other methods have spin only where it found one. Free molecules and solids were relaxed in rev-vdW-DF2 too, in cells and meshes of their own, and each method has one cutoff for them and the slab. Atoms count as bonded within 1.22 times the sum of their covalent radii plus 0.1 Å, and hollows of different stacking aren't told apart. Wavenumbers are with the slab held still, so by the reduced mass the stretch of a bond to one of its atoms is too low, by up to about half where that atom is much the lighter.", "search": "The learned potential PET-MAD relaxed 112 starts, which were made by docking it at random sites. It then tried 64 changes to the lowest. Another learned potential relaxed 144 more starts. DFT relaxed 5 of the proposed structures.", "known_errors": ["Against 9 binding energies of H, O and small molecules on Ru, Rh and Ir, derived from measurements, the mean absolute error was 0.33 eV (29% of the mean size) in rev-vdW-DF2, 0.49 (43%) in r²SCAN+rVV10, 0.33 (29%) in optB88-vdW and 0.29 (25%) in RPBE. In rev-vdW-DF2, all of them were too strong. RPBE's error is mostly that of NH₃ and two alkanes, which it binds too weakly or not at all. In rev-vdW-DF2, 7 differences between them of over 0.2 eV (0.61 on average) were 25% off, and 100% had the right sign. So rev-vdW-DF2 missed our pass mark (0.2 eV and 25%, with differences under 50% off and 85% right in sign). Trends between faces are barely tested. No measured case had a halogen, a precursor or a large ligand, or was on Mo or a compound.", "In all 26 whole reactions that were checked against tabulated enthalpies (of metal halides, carbonyls and RuO₄), all four methods put the way from the gaseous precursor to the film too far uphill, by a mean 1.6 to 1.9 eV a molecule (47% to 57% of the mean size). Their spread doesn't show this error, and how it's shared among the steps is unknown.", "A random 75 early fragments were searched again, about three times as hard and from another seed. In rev-vdW-DF2 that found a state over 0.1 eV lower (3% of a mean formation energy) in 6 of them, by at most 0.8 eV. The larger ones among them had had about 50 to 65 starts on PET-MAD, where later ones have 112."], "formation_energy_eV": {"reaction": "Mo(solid) + 2 CH4(g) + NH3(g) → Mo(CH3NCH2)* + 3 H2(g)", "rev-vdW-DF2": 2.04, "r²SCAN+rVV10": 2.07, "optB88-vdW": 1.99, "RPBE": 2.84, "range": "0.85 eV, 38% of their mean size (0.08 eV without RPBE)", "signs": "agree"}, "in_rev-vdW-DF2": {"bonded": "Mo to 2 Mo and 3 Si; C to 1 Si", "bonds_to_the_slab_Å": {"Mo1–Si(s)": [2.36, 2.39, 2.4], "Mo1–Mo(s)": [2.67, 3.43], "C2–Si(s)": [1.95]}, "own_bonds_Å": {"C2–H3": 1.11, "C2–H4": 1.11, "Mo1–N5": 1.97, "C2–N5": 1.46, "N5–C6": 1.46, "C6–H7": 1.1, "C6–H8": 1.11, "C6–H9": 1.1}, "bader_charge_e": -0.51, "bader_charges_e": {"Mo1": 0.45, "C2": -0.3, "H3": 0.02, "H4": 0.02, "N5": -1.07, "C6": 0.33, "H7": 0.0, "H8": 0.01, "H9": 0.01}, "work_function_eV": {"clean": 5.07, "with_it": 4.09}, "d_band_centre_of_the_bonded_atoms_when_clean_eV": -0.2, "largest_move_of_a_slab_atom_Å": 0.4, "poses_and_their_eV_above_it_on_the_structures_mesh": [["Mo to 2 Mo and 3 Si; C to 1 Si", 0.0], ["Mo to 2 Mo and 4 Si; C to 1 Si", 0.01], ["Mo to 2 Mo and 3 Si; C to 1 Si; N to 1 Si", 0.09], ["Mo to 1 Mo and 4 Si; C to 1 Si", 0.41]], "structure_Å": "Mo1 0.00 0.00 0.77; C2 0.85 2.73 1.81; H3 0.15 3.46 2.29; H4 1.85 2.93 2.24; N5 0.40 1.38 2.12; C6 0.07 1.17 3.52; H7 -0.32 0.16 3.68; H8 -0.69 1.90 3.86; H9 0.97 1.30 4.16; Mo(s) -1.17 -1.07 -2.28; Mo(s) 1.74 -0.62 -1.16; Si(s) -0.22 1.18 -1.27; Si(s) -2.28 -0.14 0.05; Si(s) -0.41 -2.25 0.06; Si(s) 0.86 3.31 -0.05"}, "run_times": ["a search for a fragment's poses with the learned potential PET-MAD (69 atoms): 615 s on 16 vCPUs (AMD EPYC).", "relaxations with a learned potential, and not DFT (69 atoms): 23 s on one shared H100.", "rev-vdW-DF2 relaxation of a slab, 6 runs (60 to 69 atoms): 35 to 462 s each on 16 vCPUs (AMD EPYC, Intel Xeon).", "rev-vdW-DF2 single point on a slab, with a search for lower electronic states, 4 runs (60 to 69 atoms): 21 to 711 s each on 16 vCPUs (AMD EPYC, Intel Xeon).", "r²SCAN+rVV10 single point on a slab, with a search for lower electronic states, 2 runs (60 to 69 atoms): 94 to 102 s each on 16 vCPUs (AMD EPYC, Intel Xeon).", "optB88-vdW single point on a slab, with a search for lower electronic states, 2 runs (60 to 69 atoms): 38 to 74 s each on 16 vCPUs (Intel Xeon).", "RPBE single point on a slab, with a search for lower electronic states, 2 runs (60 to 69 atoms): 33 to 53 s each on 16 vCPUs (Intel Xeon).", "rev-vdW-DF2 force constants of an adsorbate by finite differences in the DFT code, 2 runs (69 atoms): 253 to 444 s each on 16 vCPUs (AMD EPYC, Intel Xeon)."]}